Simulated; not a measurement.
{"formula": "Y4GeP3", "space_group": "Pm-3m", "property": "Bader charges", "method": {"name": "r²SCAN, with Bader's analysis of the density", "program": "our DFT code", "known_error": "In our tests on over 100 crystals, our DFT code's and VASP's mean charges of an element differed by 0.01 e in the median, and by about 0.3 e at most, in perchlorates, where our DFT code's match a calculation with all the electrons."}, "notes": ["Sites are numbered by element in the order of the structure's list, and are given only where an element's atoms differ by 0.05 e or more.", "A Bader charge is not an oxidation state: in a salt it's usually smaller, and in an alloy it also counts how the atoms share the space.", "Our own script averages the atoms' charges, and gives any maximum of the density on a bond between two like atoms of a non-metal or metalloid to those atoms.", "Electrons between the atoms, as in an electride, count as an atom's unless the density has a maximum there."], "structure": {"cell": {"a": 5.728}, "sites": [["Y", "1a", 0, 0, 0], ["Y", "3c", 0, 0.5, 0.5], ["Ge", "1b", 0.5, 0.5, 0.5], ["P", "3d", 0.5, 0, 0]], "relaxed_in": "r²SCAN", "starting_structure": "a calculated one from the Alexandria database"}, "values": {"mean_charges_e": {"Y": 1.8, "Ge": -1.68, "P": -1.84}, "charges_of_unlike_sites_e": {"Y1": 1.88, "Y2": 1.77}, "mean_basin_volumes_Å3": {"Y": 15.4, "Ge": 32.1, "P": 31.4}}, "ground_state": {"method": "r²SCAN", "program": "our DFT code", "energy_above_hull_meV_per_atom": 77, "magnetic_order": "none"}, "run_times": {"this_property": ["Our DFT code, r²SCAN single point with Bader charges (8 atoms, 500 k-points): 13 s on 4 vCPUs (Intel Xeon)."]}}